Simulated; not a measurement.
{"formula": "Pb5O4(SO4)", "space_group": "P2_1/c", "property": "point defect", "of": {"defect": "interstitial H"}, "method": {"name": "HSE06 supercell at one k-point, with the atoms held where r²SCAN left them after a search in PBEsol, and corrected for its size", "program": "VASP 6.6.1, with our DFT code for the band gap and the permittivities, and pydefect 0.10.1 for the correction", "known_error": "Hydrogen's levels were 0.09 eV from measured ones on average in eight semiconductors, though in wide gaps it came out deep where a shallow state is also seen."}, "notes": ["Charges from +1 to −1 were calculated, in a supercell of 112 atoms whose images lie 13.6 Å apart. There, at one mean-value k-point, away from Γ, VASP relaxed twelve defect structures with PBEsol, and then, with r²SCAN, the best at each charge that the defect held. A relaxation stops, often at its first step in the second functional, once it is predicted to gain under 4 meV more in the first or 8 meV in the second, and that gain is counted. One that runs out of steps may have up to 50 meV left. The size correction (after Kumagai and Oba) uses a static permittivity of 14 to 22 by axis.", "Only its likeliest places were calculated, so a lower one may have been missed. Only the nearest neighbours are listed, so longer bonds may be left out.", "In such a compound of Pb, HSE06's gap may be too wide as well as too narrow, and the levels' depths err with it.", "The remaining notes are on the crystal's structure and ground state.", "The gap in r²SCAN is typically 20 to 30% too narrow, by our tests.", "With spin–orbit coupling a gap in r²SCAN is usually too narrow, so it needn't be nearer the real one than the gap without."], "caution": "The crystal's structure or ground state is in some doubt; see the notes after the results.", "structure": {"cell": {"a": 7.324, "b": 11.988, "c": 11.62, "beta": 91.23}, "sites": [["Pb", "4e", 0.1039, 0.2382, 0.3824], ["Pb", "4e", 0.1226, 0.5901, 0.8925], ["Pb", "4e", 0.1363, 0.5856, 0.3804], ["Pb", "4e", 0.3764, 0.7484, 0.6184], ["Pb", "4e", 0.3772, 0.0618, 0.6156], ["S", "4e", 0.3579, 0.0988, 0.1527], ["O", "4e", 0.1331, 0.7325, 0.4929], ["O", "4e", 0.1319, 0.0841, 0.4902], ["O", "4e", 0.1422, 0.668, 0.2107], ["O", "4e", 0.2025, 0.1757, 0.1259], ["O", "4e", 0.3244, -0.0104, 0.0993], ["O", "4e", 0.3741, 0.0863, 0.2808], ["O", "4e", 0.3904, 0.5946, 0.005], ["O", "4e", 0.4709, 0.6514, 0.3887]], "relaxed_in": "r²SCAN", "starting_structure": "a measured one from the Crystallography Open Database"}, "values": {"host_band_gap_eV": 3.45, "stable_charges": [1, -1], "transition_levels": [{"charges": "+1/-1", "above_valence_band_eV": 2.86, "below_conduction_band_eV": 0.58}]}, "ground_state": {"method": "r²SCAN", "program": "our DFT code", "energy_above_hull_meV_per_atom": 0, "magnetic_order": "none"}, "notes_on_the_results": {"notes": ["VASP then ran HSE06 on four of the defect's structures and on the perfect cell, with the atoms held. Those are the states that were stable in r²SCAN or might become so, and the hybrid hasn't tested any other charge. The valence-band top is the perfect cell's highest level, moved by r²SCAN's step from its k-point to the true top, and the gap of 3.4 eV is HSE06's by our DFT code. These values leave out spin–orbit coupling, which narrows the ground state's gap by 0.13 eV.", "As the Fermi level rises through the gap, the defect's charge goes from +1 to −1. (+1/−1) lies 2.86 eV above the valence-band top and 0.58 eV below the conduction-band bottom. It takes more than one electron at once (negative U), and there the charge 0 lies 0.33 eV higher.", "Counting from the valence-band top, the study from r²SCAN's energies, in the same gap, has (+1/−1) at 2.81 eV.", "At a charge of +1, it has 1 O at 0.97 Å. At a charge of −1, it has 2 Pb at 2.01 to 2.37 Å.", "The remaining notes are on the crystal's structure and ground state.", "The ground state's band edges weren't searched for again with spin–orbit coupling, so its gap with that may be too wide."]}, "run_times": {"this_property": ["Our DFT code, r²SCAN single point, 2 runs (56 atoms): 18 s (8 k-points) and 55 s (40 k-points) on 16 vCPUs (Intel Xeon).", "Our DFT code, HSE06 single point with band energies (56 atoms, 6 k-points, bands at 1 k-point): 5.1 min on 32 vCPUs (Intel Xeon).", "Our DFT code, r²SCAN single point with band energies (56 atoms, 24 k-points, bands at 4 k-points): 36 s on 16 vCPUs (Intel Xeon).", "Our DFT code, r²SCAN DFPT Γ-point phonons, permittivity and Born charges with their ground state (56 atoms, 16 k-points, further k-points of its own for the field's response): 11 min on 16 vCPUs (Intel Xeon).", "pydefect, finite-size charge corrections, 21 runs: 2 to 7 s each on 4 vCPUs, summing to 60 s.", "Its runs, timed or not, include those on the perfect crystal, and the semilocal search for the defect's structures."]}}